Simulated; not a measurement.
{"formula": "MgPoO3", "space_group": "Pnma", "property": "spin–orbit splittings at the band edges", "method": {"name": "r²SCAN with spin–orbit coupling", "program": "dft", "known_error": "In our tests on 11 semiconductors with no atom heavier than tellurium, r²SCAN's split-off energies were typically 5% under the measured ones (in Carrier and Wei, arXiv:cond-mat/0403409), while its gaps are usually too narrow, and its spin splittings have had only one test against measurement (Sakano et al., arXiv:1205.3005)."}, "notes": ["The bands, and so the gap, were made self-consistent with spin–orbit coupling, with no atom moved.", "The crystal has an inversion, which with time reversal keeps every level twofold, so no band's spins are split.", "Coordinates of k are in the reciprocal axes of the conventional cell.", "The remaining notes are on the crystal's structure and ground state.", "Rough estimates, from structures that learned potentials relaxed, put some other structures of this formula higher, and DFT didn't calculate them.", "Nearly all the compounds of Po from which the hull is built are copies of like elements' compounds, so a missing competing phase is likelier than usual.", "Without spin–orbit coupling, the gap in r²SCAN of a compound of Pb, Bi or Po can be far wider than the real one, as it is in PbTe and Bi₂Te₃.", "With spin–orbit coupling a gap in r²SCAN is usually too narrow, so it needn't be nearer the real one than the gap without."], "structure": {"cell": {"a": 5.894, "b": 7.645, "c": 5.352}, "sites": [["Mg", "4a", 0, 0, 0], ["Po", "4c", 0.0426, 0.25, 0.4895], ["O", "4c", 0.4508, 0.25, 0.6402], ["O", "8d", 0.1792, 0.5605, 0.662]], "relaxed_in": "r²SCAN", "starting_structure": "a guess, made by putting other elements into another crystal's structure, with its cell estimated from like compounds, by learned potentials and a fit to DFT's volumes"}, "values": {"r²SCAN_gap_without_the_coupling_eV": 3.57, "r²SCAN_gap_with_the_coupling_eV": 2.95, "valence_top_at": "near k = (0, 0, 0.18)", "conduction_bottom_at": "near k = (0, 0.39, 0.28)", "valence_spin_splitting_meV": 0, "valence_spin_splitting_coefficient_α_eV_Å": 0, "conduction_spin_splitting_meV": 0, "conduction_spin_splitting_coefficient_α_eV_Å": 0}, "ground_state": {"method": "r²SCAN", "program": "dft", "energy_above_hull_meV_per_atom": 0, "magnetic_order": "none"}, "notes_on_the_results": {"notes": ["Without the coupling, neither edge is a threefold level that lies clear of the other bands, so no split-off energy is given."]}, "run_times": {"this_property": ["r²SCAN+SOC single point with band energies (20 atoms, 36 k-points, with a search for the band edges over many further k-points): 14 min on 16 vCPUs (Intel Xeon)."]}}